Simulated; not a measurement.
{"formula": "NiInGa4", "space_group": "P2_1/m", "property": "plasma frequency and Fermi velocity", "method": {"name": "r²SCAN", "program": "The DFT code and BoltzTraP2 26.3.1", "known_error": "In our tests on 28 metals, its plasma frequencies missed the measured ones by 13% in the median and were mostly too high, most of all in the magnets Fe and FeSn, at 1.7 and 2.6 times the measured."}, "notes": ["BoltzTraP2 interpolated the bands from 2196 irreducible k-points. The sums over the Fermi surface are at 300 K, without spin–orbit coupling. The plasma frequency is Drude's, unscreened. All electrons are taken to have one mean free path λ, which isn't calculated. Correlations that make electrons heavier are left out."], "values": {"plasma_frequency_eV": 6.37, "rms_fermi_velocity_1e5_m_per_s": 9.31, "resistivity_times_mean_free_path_1e-16_ohm_m2": 12.0, "lowest_plasma_frequency_eV": 5.31, "highest_plasma_frequency_eV": 7.99, "resistivity_times_mean_free_path_along_best_axis_1e-16_ohm_m2": 8.08, "resistivity_times_mean_free_path_along_worst_axis_1e-16_ohm_m2": 16.8}, "structure": {"cell": {"a": 3.837, "b": 7.608, "c": 7.063, "beta": 97.71}, "sites": [["Ni", "2e", 0.2571, 0.25, 0.505], ["In", "2e", 0.6638, 0.25, 0.2325], ["Ga", "2a", 0, 0, 0], ["Ga", "2e", 0.3635, 0.25, 0.8449], ["Ga", "4f", 0.2125, 0.557, 0.3769]], "relaxed_in": "r²SCAN", "starting_structure": "a calculated one from the Alexandria database"}, "ground_state": {"method": "r²SCAN", "program": "dft", "energy_above_hull_meV_per_atom": 99, "magnetic_order": "none"}, "notes_on_the_results": {"notes": ["The plasma frequency is 7.99 eV at 28° from the normal to the bc plane, 5.45 along b and 5.31 along [10−1], with a root mean square of 6.37. On their own k-mesh, these sums have 0.31 states per eV and atom at the Fermi level.", "The resistivity times λ is 8.08 × 10⁻¹⁶ Ω m² at 26° from the normal to the bc plane, 15.1 along b and 16.8 along [10−1], with a harmonic mean of 12.0."]}, "run_times": {"this_property": ["r²SCAN single point with band energies, 8 runs (12 atoms, 240 k-points): from 11 s (bands at 322 k-points) to 57 s (bands at 792 k-points) on 16 vCPUs, summing to 3.4 min.", "BoltzTraP2, band interpolation and Boltzmann transport, 4 runs (12 atoms, 9 bands): from 10 s (115 irreducible k-points) to 31 s (2,196 irreducible k-points) on 4 vCPUs (Intel Xeon), summing to 68 s.", "Together these used 58 vCPU-minutes."]}}